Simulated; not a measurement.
{"film": "amorphous In–Ga oxide (In:Ga = 1:5)", "defect": "one added H", "method": "Plane-wave PAW DFT in VASP 6.6.1, with the potentials In_d, Ga_d_GW, Zn, O and H, at 450 eV, in a periodic amorphous cell of about 72 metal atoms, made self-consistent at the one k-point (¼, ¼, ¼). Each run begins with a rough one in PBEsol, which in a charged cell gives a BRMIX warning, as it starts from neutral atoms. Every run is a single point at a structure that r²SCAN relaxed in our DFT code, in a cell that a learned potential had quenched. A defect's structure is a minimum from a search about one site. It needn't be the lowest there, nor its charge the stable one. The cell has one defect for about 100 O, and a uniform background cancels any charge. Its O are matched to the perfect film's by the least movement, which also names any vacant site, and a distance from the defect is from the nearest of that site and its H. r²SCAN and LAK are meta-GGAs, and HSE06 is a screened hybrid. A shift is a core electron's binding energy, as XPS sees it, less its element's mean in the perfect cell. An initial-state shift has no hole, and is that of the depth of r²SCAN's 1s level, for the metals too. A shift with the hole comes from the cost in total energy of taking an electron from one atom's O 1s, In 3d, Ga 2p or Zn 2p shell and out of the cell, while the valence electrons relax, without spin, and the atoms and the other core electrons are held. That cost less the 1s level's depth is set against its mean over eight O, or two atoms of that metal, drawn at random from the perfect cell, and the difference is added to the initial-state shift. A defect's cell is aligned with the perfect one on the levels of the half of the atoms that lie furthest from the defect. The atoms described are any hydroxyl's O, the nearest metal to any H on metal and, where electrons are trapped, the nearby metal or pair of metals whose spheres gain most s electrons in r²SCAN. Beside an H, those must also match the metals that hold the electrons in our DFT code. If that leaves no O or no metal, the most changed one is added, which is that within 4 Å whose 1s level the defect moves most, up or down. In, Ga and Zn count as bonded to O within 2.65, 2.35 and 2.5 Å, and to H within 2.45, 2.2 and 2.25, and H to O within 1.3.", "film's_making": "The film is modelled by 8 cubic, periodic and stoichiometric cells of 180 atoms, with no surface and no hydrogen of their own. A learned potential cooled each from a melt, at 10 K/ps from 1,900 to 700 K, at no pressure. r²SCAN relaxed the cells to zero pressure, though a cube keeps a shear stress of about 1 GPa, and aged them: it put a vacancy (neutral, and +2) or a proton at each O, or a hydride beside each metal atom, relaxed, undid that and relaxed again, and kept any form that was over 0.04 eV lower with no O–O or metal–metal bond. A wider search can still find lower ones. A sputtered or ALD film isn't made so, and its structure may differ.", "known_errors": "An initial-state shift can have the wrong sign beside a defect: in our first 450 or so defects, r²SCAN's hole added 0.4 to 1.0 eV at a hydroxyl, and took 0.3 to 1.0 eV from a metal with trapped electrons, 0.2 ± 0.1 from a hydride's metal and 0.1 ± 0.2 from an O beside a vacancy. Beside a charged defect that was alone, with no free carriers, the shifts would be roughly 0.2 eV higher for each positive charge and lower for each negative one, which can be 100% of them, and that isn't added. The few drawn atoms leave the zero of the shifts with a hole unsure by about 0.04 eV, or 8% of a shift of 0.5 eV. In five defects' cells, a cutoff of 600 eV or four k-points moved r²SCAN's shifts by at most 0.01 eV, or 2% of their mean size. Between gases, such shifts were within about 5% of those of PySCF with all electrons, though each metal had only two or three gases. No larger cell was tried, and no second code has repeated a film.", "lab_check": "Against hydroxyls' measured O 1s shifts in eight crystalline hydroxides and oxyhydroxides, r²SCAN's were 14% (0.16 eV) off on average, mostly too small, which passes our bar of 25%. LAK's and HSE06's were 12% off. In amorphous InGaZnO₄, ZnGa₂O₄ and ZnAl₂O₄, seven separations of O 1s from a metal's line, less the same in that metal's own oxide, were 92% (0.23 eV) off in r²SCAN, which misses that bar, though the sources themselves scatter by 0.1 to 0.3 eV. The shifts of metal–metal bonds in GaSe and InSe had the right sign and were 33% too small, but are too few for a test. No shift at a vacancy or a hydride was checked.", "series": "XPS shifts: added H atoms in amorphous In–Ga oxide (In:Ga = 1:5)", "cell": {"name": "cell 5, site 150", "atoms_with_no_defect": "In12 Ga60 O108", "side_Å": 12.96, "film's_density_g/cm³": 5.5}, "charge": "−1", "hydrogen_is": "H on metal", "atoms_within_4_Å_of_the_defect_or_described_below,_by_their_numbers_in_this_cell,_xyz_in_Å": "H 180: 0.00 0.00 0.00; Ga 37: -0.75 0.02 -1.39; Ga 23: 0.05 -1.58 1.39; O 121: 0.80 -0.11 2.20; O 176: 0.82 -2.23 -0.17; O 150: -0.93 2.23 1.05; O 179: -0.28 1.90 -1.82; O 102: -2.55 0.22 -0.69; O 152: 0.77 -0.36 -2.63; In 3: 2.26 -1.31 -1.27; O 91: -1.41 -1.69 -1.98; Ga 58: -0.10 1.48 2.58; Ga 21: 0.37 2.95 -0.35; O 155: -1.72 -1.51 1.99; Ga 52: -2.64 1.56 0.57; O 106: 1.72 2.56 0.80; O 175: 2.82 0.75 -1.40; Ga 27: 1.45 1.55 -2.63; Ga 29: -3.13 -1.54 -1.40; Ga 38: 2.47 0.45 3.00; O 111: 0.72 -2.99 2.43; Ga 71: 0.12 -3.92 -0.75", "about_this_form": ["This form came from a search for H on metal, which usually isn't the lowest at this charge: in r²SCAN a hydroxyl beside a metal–metal bond is often lower."], "atoms": [{"line": "O 1s of atom 176", "is": "the most changed O within 4 Å", "neighbours_(and_how_many_O_each_metal_has)": "Ga at 1.86 Å (4 O), Ga at 1.92 Å (5 O), In at 2.03 Å (5 O)", "from_the_defect_Å": 2.39, "in_the_perfect_film": "Ga at 1.85 Å (4 O), Ga at 1.96 Å (5 O), In at 2.04 Å (5 O)", "moved_from_there_Å": 0.32, "initial-state_shift_in_r²SCAN_eV": -0.34, "of_which_the_change_from_the_perfect_film_eV": -0.35, "shift_with_the_hole_eV": {"r²SCAN": -0.46, "LAK": -0.49, "HSE06": -0.45}}, {"line": "Ga 2p of atom 37", "is": "the nearest metal to an H on metal", "neighbours": "O at 1.93, 1.94, 1.98 and 1.99 Å; H at 1.58 Å; nearest metal Ga at 2.85 Å", "from_the_defect_Å": 1.58, "in_the_perfect_film": "O at 1.88, 1.89, 1.92, 1.96 and 1.98 Å; nearest metal Ga at 2.77 Å", "moved_from_there_Å": 0.71, "initial-state_shift_in_r²SCAN_eV": -0.41, "of_which_the_change_from_the_perfect_film_eV": -0.21, "shift_with_the_hole_eV": {"r²SCAN": -0.6, "LAK": -0.58, "HSE06": -0.62}}], "other_atoms_within_4_Å": {"columns": "the atom (and its neighbours), its distance from the defect in Å, its initial-state shift in r²SCAN, and the change in that from the perfect film, in eV", "rows": ["Ga 23 (4 O and 1 H, was 4 O) 2.11 -0.33 -0.03", "O 121 (Ga3) 2.34 -0.38 -0.14", "O 150 (Ga3) 2.63 0.27 -0.03", "O 179 (Ga4) 2.64 0.32 -0.03", "O 102 (Ga3) 2.65 -0.40 -0.34", "O 152 (In2Ga2) 2.77 -0.33 -0.04", "In 3 (5 O) 2.90 0.54 -0.02", "O 91 (InGa2) 2.96 -0.21 0.06", "Ga 58 (4 O) 2.97 -0.12 -0.01", "Ga 21 (5 O) 3.00 -0.01 0.02", "O 155 (InGa2) 3.04 -0.25 -0.09", "Ga 52 (4 O) 3.12 -0.18 -0.20", "O 106 (In2Ga) 3.19 -0.50 0.03", "O 175 (In2Ga2) 3.24 0.38 0.07", "Ga 27 (5 O) 3.38 0.03 0.09", "Ga 29 (5 O) 3.76 -0.18 -0.17", "Ga 38 (5 O) 3.91 -0.26 -0.02", "O 111 (Ga3) 3.92 -0.32 -0.15", "Ga 71 (5 O) 4.00 -0.02 -0.10"]}, "initial-state_shifts_in_r²SCAN_of_the_cell's_108_O": {"mean_change_from_the_perfect_film_of_the_11_within_4_Å_eV": -0.09, "greatest_eV": {"here": 0.71, "at_the_same_sites_in_the_perfect_film": 0.7}, "number_over_+0.8_eV": {"here": 0, "at_the_same_sites_in_the_perfect_film": 0}}, "rough_addition_to_the_shifts_beside_the_defect_if_it_were_alone,_with_no_background_or_free_carriers,_as_a_point_charge_in_the_film's_calculated_static_permittivity_eV": -0.22, "mean_seconds_for_one_hole_on_16_vCPUs,_with_the_last_two_starting_from_r²SCAN's_orbitals": {"the start in PBEsol": 374, "r²SCAN": 618, "LAK": 698, "HSE06": 3538}, "run_times": ["r²SCAN ground state, with core levels and field gradients, in VASP, 2 runs (180 to 181 atoms): 685 to 736 s each on 16 vCPUs (AMD EPYC).", "single points with a core hole in r²SCAN, then LAK, then HSE06, in VASP, 2 runs (181 atoms): 3,923 to 6,540 s each on 16 vCPUs (AMD EPYC).", "LAK ground state, with core levels and field gradients, in VASP (181 atoms): 1,000 s on 16 vCPUs (AMD EPYC).", "HSE06 ground state, with core levels and field gradients, in VASP (181 atoms): 3,166 s on 16 vCPUs (Intel Xeon)."]}